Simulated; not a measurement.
{"formula": "Nb2V3Mn", "space_group": "P6_3/mmc", "property": "magnetocrystalline anisotropy and orbital moments", "method": {"name": "r²SCAN with spin–orbit coupling, in the projected form, by second variation, summed by tetrahedra, without the spins' canting", "program": "dft", "known_error": "On 20 ferromagnetic metals in our tests, given their measured structures and orders, it had the measured easy direction for 16 and the anisotropy constant within a factor of two for 10, but another order can reverse its sign. r²SCAN has no unique form for spins that can tilt. On 60 random magnets with small cells, in the DFT code but with smearing, older PAW data and coarser k-meshes, the spin–orbit part in its multicollinear form, which we trust less, differed from the projected form's by a median of 21%, and had the other sign for 6."}, "notes": ["The anisotropy is for 0 K, and includes the dipolar energy. We haven't tested the orbital moments against measurements.", "The remaining notes are on the crystal's structure and ground state.", "r²SCAN can give a metal moments that are too large, or that the real one lacks, and can choose the wrong order."], "caution": "The crystal's structure or ground state is in some doubt; see the notes after the results.", "structure": {"cell": {"a": 5.077, "c": 7.909}, "sites": [["Nb", "4f", "1/3", "2/3", 0.0591], ["V", "6h", 0.833, 0.666, 0.25], ["Mn", "2a", 0, 0, 0]], "relaxed_in": "r²SCAN", "starting_structure": "a calculated one from the Open Quantum Materials Database"}, "values": {"anisotropy_constant_MJ_per_m3": -0.86, "anisotropy_energy_meV_per_magnetic_atom": -0.47, "easy_plane_at_right_angles_to": "c", "direction_is_clear_of_the_k_point_error": true, "orbital_moments_μB": {"spins along c": {"V": -0.006, "Mn": -0.002}, "spins along a": {"V": -0.01, "Mn": 0.002}}}, "ground_state": {"method": "r²SCAN", "program": "dft", "energy_above_hull_meV_per_atom": 16, "magnetic_order": "antiferromagnetic"}, "notes_on_the_results": {"notes": ["In the calculated order, spins are parallel out to 3.95 Å, and opposed in 2/3 of the Mn–Mn pairs at 5.08 Å and in 2/3 at 6.44 Å. The real crystal's pattern can be another.", "Spin–orbit coupling is added to the collinear state by second variation. In r²SCAN the spin moments within atomic spheres are V ±0.41 and ±0.38; Mn ±1.38 μB. The magnetic atoms are taken to be those of Mn.", "The spins lie in the plane at right angles to c. Along c they cost 0.47 meV per magnetic atom more, so K = −0.86 MJ/m³, to within about 0.02 from the k-points and how they are summed. The order has less symmetry than the crystal, and this is for the domain whose spins are reversed by the shortest step along [110] and kept by that along a.", "In meV per magnetic atom, the energy along a less that along c is made of −0.44 from spin–orbit coupling in second variation with smearing, −0.01 from removing the smearing and −0.02 from the dipolar fields between the atoms (without a sample's shape). Half the change in each element's spin–orbit energy is Nb −0.25, V +0.01, Mn −0.21. That splits what two elements cause together equally between them, and would add up to the first part if second order were exact.", "Orbital moments are means over a site's atoms, projected on orthogonalised (Löwdin) atomic orbitals, in second variation, and positive where parallel to the atom's spin.", "The dipolar part is summed over the spin density of the run without spin–orbit coupling. It leaves out each atom's field on itself, taking an atom to be all the points that lie nearest to it.", "In its projected form, r²SCAN sees the spin density only along the direction that is being tested, so a tilt of the spins away from that direction has no exchange field. Symmetry lets the spins cant when they lie along some of these directions. The projected form leaves out the energy of that canting, which can exceed the whole anisotropy, and reverse its sign.", "The finest k-mesh has 1,024 points. The directions' energies are summed on it by tetrahedra, which have no smearing but converge more slowly with the k-mesh. The density, the spin and orbital moments and the elements' shares have a Gaussian smearing of 0.1 eV. The PAW data and the cutoff, of 528 eV, are the defaults of the DFT code.", "The remaining notes are on the crystal's structure and ground state.", "Another structure of this formula, one built by analogy with a form of Ta₂V₃Mn, in space group R-3m, lies 16 meV per atom below the crystal.", "In its magnetic order, a distortion strains the crystal by up to 0.2%, which is averaged out in the structure that is given."]}, "run_times": {"this_property": ["r²SCAN single point (24 atoms, 128 k-points, spin-polarised): 38 s on 16 vCPUs (Intel Xeon).", "NumPy and SciPy, dipolar sum over the spin density: 10 s on 16 vCPUs (Intel Xeon).", "r²SCAN single point with force-theorem magnetic anisotropy, continued from the converged state (24 atoms, 128 k-points, 1,024-point k-mesh for the non-self-consistent bands, spin-polarised): 7.8 min on 16 vCPUs (Intel Xeon).", "Together these used 2.3 vCPU-hours."]}}